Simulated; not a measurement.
{"formula": "TbWB4", "space_group": "Pbam", "property": "refractive index and optical absorption", "method": {"name": "r²SCAN by independent particles, moved to HSE06's gap, without excitons, local fields, phonons or spin–orbit coupling", "program": "our DFT code"}, "notes": ["If p, d or f levels of W form a band edge, spin–orbit coupling mixes them, which can brighten a weak or forbidden transition, though not one that parity forbids, and can shrink the spread between polarisations. The 4f electrons of Tb are held in the core, so every transition from or to them is missing, and the real crystal can absorb light below these onsets.", "Coordinates of k are in the reciprocal axes of the conventional cell.", "The remaining notes are on the crystal's structure and ground state.", "Tb is calculated as trivalent, with its 4f electrons held in the core, so their moment and levels are left out. Its PAW file is pslibrary's, regenerated with an added f projector that was set by agreement with VASP.", "In an intermetallic compound, boride, carbide or silicide of a transition metal, the gap in r²SCAN can be too wide as well as too narrow.", "The ground state's values with spin–orbit coupling are our DFT code's without it, plus the changes that VASP finds in r²SCAN, since our DFT code can't add it with our PAW files that hold 4f electrons in the core."], "caution": "Some of these results are doubtful; see the notes after them.", "values": {"refractive_index_at_long_wavelengths": 5.4, "electronic_permittivity": 29.1, "refractive_index_at_589_nm": 3.79, "refractive_index_at_589_nm_by_polarisation": {"along a": 3.56, "along b": 4.07, "along c": 3.72}, "birefringence_at_long_wavelengths": 0.492, "birefringence_at_589_nm": 0.504, "abbe_number": null, "onset_of_direct_absorption_at_1_per_μm_eV": 0.55, "onset_above_band_gap_eV": 0.18, "onset_of_direct_absorption_at_10_per_μm_eV": 0.94, "direct_absorption_at_589_nm_per_μm": 54, "efficiency_of_an_ideal_solar_cell_0.5_μm_thick_by_direct_absorption_percent": 7.8}, "structure": {"cell": {"a": 6.034, "b": 11.665, "c": 3.627}, "sites": [["Tb", "4g", 0.127, 0.1495, 0], ["W", "4g", 0.1296, 0.4161, 0], ["B", "4h", 0.0242, 0.6928, 0.5], ["B", "4h", 0.1135, 0.5471, 0.5], ["B", "4h", 0.1344, 0.968, 0.5], ["B", "4h", 0.2144, 0.814, 0.5]], "relaxed_in": "r²SCAN", "starting_structure": "a calculated one from the Materials Project"}, "ground_state": {"method": "r²SCAN", "program": "our DFT code", "energy_above_hull_meV_per_atom": 0, "magnetic_order_without_4f_moments": "none"}, "notes_on_the_results": {"notes": ["Every transition is moved up by 0.12 eV, which makes the least direct gap 0.52 eV, as in HSE06. The band gap in HSE06 is 0.37 eV, and without phonons nothing is absorbed between the two.", "The transition across r²SCAN's least direct gap, at a point near k = (0.32, 0, 0), is weak: its Kane energy 2|p|²/m is 0.47 eV, as a mean over polarisations (1.4 along a, 0.00 along b and 0.00 along c). The first transition at that point whose mean Kane energy is 1 eV or more lies 0.79 eV higher.", "Some polarisation reaches 1 per μm at 0.53 eV, and at 0.78 eV all of them do, a spread of 0.25 eV. By axis, it is first reached at 0.53 eV along a, 0.59 eV along b and 0.78 eV along c.", "Up to 8 eV, the mean ε₂, smoothed, has a peak of 28 at 1.3 eV.", "Light of 589 nm lies above the direct gap, so the index there is the real part of a complex one, which we haven't tested and which can change fast with the wavelength. The mean index doesn't rise from 656 nm to 486, where it is 4.38 and 3.76, so it has no Abbe number.", "Sunlight (AM1.5G) offers 67.3 mA/cm² above the band gap of 0.37 eV, of which a film 500 nm thick on a mirror, with no reflection at its front, absorbs 64.5 by direct transitions. With only the radiative loss of a perfect absorber with that gap, a film's efficiency would be 7.8%.", "Spin–orbit coupling, which is left out, may take much of so narrow a gap or invert it, which would make this spectrum's edge false.", "The onsets share the error of HSE06's gap. We have no test on a narrow gap among heavy atoms with 4f electrons in the core, and in our tests on 56 compounds of Tl, Pb or Bi, HSE06 without spin–orbit coupling missed the measured gap by 0.5 eV on average, and was usually too wide."], "on_the_method": {"known_error": "We have no test with 4f electrons held in the core, and in our tests on 54 other crystals with direct gaps over 1.2 eV, it missed the refractive index measured below the gap by 3% on average."}}, "run_times": {"this_property": ["Our DFT code, HSE06 single point with band energies, 3 runs (24 atoms, 64 k-points): from 4.8 min (bands at 5 k-points) to 5.5 min (bands at 7 k-points) on 16 vCPUs (AMD EPYC), summing to 16 min.", "Our DFT code, r²SCAN single point with independent-particle optics, 2 runs (24 atoms, 150 k-points): 34 s (1 k-point for the optics, 68 empty bands) and 16 min (101 empty bands) on 4 vCPUs (AMD EPYC).", "Together these used 5.3 vCPU-hours."]}}